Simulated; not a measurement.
{"formula": "Np(BH4)4", "space_group": "P4_2/nmc", "property": "magnetic ordering temperature, exchange couplings and magnons", "method": {"name": "r²SCAN+rVV10 fit to collinear orders' energies, with a classical Monte Carlo", "program": "The DFT code and UppASD 6.0.2", "known_error": "Our tests had too few crystals with such spins to give its error."}, "notes": ["These values belong to the calculated collinear order, which may well not be the real one, and another order would have others.", "The couplings are from the energies of collinear orders, with the relaxed crystal held. 12 runs were made, in cells of up to 84 atoms. The k-meshes have 12 to 24 points. The order's distortion, which is averaged out of the structure, is left out of these runs too. It lowers the calculated order, so the model can understate that order's stability and its ordering temperature.", "The Curie–Weiss temperature is much rougher than an ordering temperature, and can have the wrong sign where couplings compete.", "With the same couplings, quantum spins S would have mean-field and Curie–Weiss temperatures (S + 1)/S times as large as these classical ones.", "The remaining notes are on the crystal's structure and ground state.", "A partly filled 5f shell has several states in r²SCAN, and a calculation can end in one that is up to 0.1 eV per atom above the lowest, with another gap and another ranking of the magnetic orders.", "The ground state's moments on neptunium are the spins alone, without the orbital moments that spin–orbit coupling brings. The real moments on neptunium, and their order, may be quite different, or they may vanish.", "r²SCAN puts the filled 5f levels of neptunium too high and the empty ones too low, so the real gap may be much wider than r²SCAN's.", "r²SCAN+rVV10 can choose the wrong magnetic order, or give one to a crystal that really has none."], "caution": "Some of these results are doubtful; see the notes after them.", "values": {"curie_temperature_K": null}, "structure": {"origin_choice": 2, "cell": {"a": 8.391, "c": 5.905}, "sites": [["Np", "2a", 0.75, 0.25, 0.75], ["B", "8g", 0.25, 0.5154, 0.0009], ["H", "8g", 0.25, 0.0171, 0.2077], ["H", "8g", 0.25, 0.0972, 0.8788], ["H", "16h", 0.1059, 0.6326, 0.5242]], "relaxed_in": "r²SCAN+rVV10", "starting_structure": "a measured one from the Crystallography Open Database"}, "ground_state": {"method": "r²SCAN+rVV10", "program": "dft", "energy_above_hull_meV_per_atom": 51, "magnetic_order": "ferromagnetic", "kind_of_order_is_decided_in_this_method": false}, "notes_on_the_results": {"notes": ["The fit is too poor for any of the figures below to be given as a value. Such a misfit comes from couplings of more than two spins, from orbitals that are filled differently in different orders, or from longer couplings than could be fitted.", "They are fitted to E = −Σ J e·e over pairs of unit vectors, so a positive J favours parallel spins. There are 3 couplings, out to 8.4 Å, which take in those of longer bonds. Of the couplings, 2 are too small to tell from none, and taken as none. The fit misses the energies by 160 meV per spin, where those energies span 410 meV per spin. The spins are Np 3.0 μB, by the orders' net moments. Spin–orbit coupling is left out, and the functional describes the f moments of Np badly, so what follows may be far from the truth.", "The chief couplings in meV, each with the first atom's number of such neighbours: Np–Np −22.0 (8 at 6.63 Å).", "All of one atom's couplings add up to: Np −176 meV.", "Cooled in UppASD, the model ends in another collinear order, 180 meV per spin below this order. In that state the Np–Np pairs at 6.63 Å that are parallel in this order have a mean cosine of −1.00. The gain is under twice what the fit misses its own energies by, so it doesn't show which state is really lower.", "In a classical Monte Carlo (UppASD) the cooled state orders at 521 K, against 681 K in mean field. That state isn't the collinear order that was calculated. The Curie–Weiss temperature is −681 K for these classical spins.", "The remaining notes are on the crystal's structure and ground state.", "Its volume ends 6% smaller than in the measured structure from which it began. The calculation leaves out thermal and zero-point expansion.", "The magnetic order is undecided, since the lowest states are too close to rank with confidence.", "A distortion to a lower symmetry strains the crystal by up to 2.1% and shifts atoms by up to 0.06 Å, which is averaged out in the structure that is given."]}, "run_times": {"this_property": ["r²SCAN+rVV10 single point, 12 runs (spin-polarised): from 15 s (42 atoms, 24 k-points) to 48 s (84 atoms, 16 k-points) on 16 vCPUs (AMD EPYC), summing to 7.3 min.", "UppASD, classical Heisenberg Monte Carlo temperature scan with the model's ground state (4 spins and 16 couplings per cell, supercells of some thousands of spins): 29 s on 16 vCPUs (AMD EPYC).", "Together these used 2.1 vCPU-hours."]}}